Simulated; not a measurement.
{"material": "amorphous Si₉₄B₆ oxynitride with 35% N", "nominal_atomic_percent": {"B": 2.24, "N": 21.92, "O": 40.72, "Si": 35.12}, "how_its_cells_were_made": "The learned potential PET-MAD-S 1.6 cooled 6 melts of about 101 atoms (starting temperature 4200 to 4500 K) at 110 to 120 K/ps, with its pressure corrected to DFT's, to 45% of their starting temperature, and then to 300 K in a few ps. VASP, in r²SCAN+rVV10 without spin, then relaxed each glass's atoms and volume at 0 K. Springs kept the hot anions from pairing. So fast a quench leaves more disorder than a real glass has, and the composition may really crystallise or unmix.", "caution": "Some of these results are doubtful; see the notes after them.", "cell": "Number 4 of 6. One cell's values scatter about the glass's.", "atoms_in_the_cell": {"B": 2, "N": 22, "O": 42, "Si": 36}, "structure": {"method": "A learned potential's quench, last relaxed in r²SCAN+rVV10 by our DFT code.", "cubic_cell_side_angstrom": 10.752, "positions_angstrom": {"B": [[5.09, 0.98, 4.01], [9.99, 6.43, 8.11]], "N": [[7.11, 8.79, 9.18], [10.33, 0.87, 2.99], [0.43, 10.4, 0.58], [9.34, 7.95, 4.97], [6.94, 3.91, 6.18], [9.08, 7.34, 8.0], [5.33, 10.69, 10.14], [0.48, 5.98, 4.35], [1.96, 4.52, 2.64], [9.22, 8.13, 0.48], [4.33, 8.17, 10.48], [2.0, 1.58, 9.66], [6.78, 6.08, 7.4], [2.12, 9.47, 9.27], [3.37, 3.82, 0.41], [0.1, 8.69, 2.81], [6.34, 6.83, 1.57], [8.36, 1.73, 5.03], [9.55, 3.74, 3.47], [8.88, 6.63, 2.84], [8.55, 5.11, 0.89], [4.47, 8.96, 2.55]], "O": [[0.01, 10.14, 5.14], [0.81, 3.96, 10.3], [0.07, 5.48, 8.29], [4.28, 0.96, 2.91], [9.03, 4.02, 9.36], [0.23, 2.81, 8.02], [3.09, 4.59, 5.23], [4.82, 8.18, 5.27], [6.95, 8.67, 3.71], [9.07, 10.32, 9.25], [0.25, 8.72, 7.19], [5.56, 2.14, 4.6], [3.02, 10.56, 0.85], [2.08, 10.39, 3.34], [1.42, 7.94, 0.58], [2.71, 9.1, 6.59], [3.85, 6.76, 7.2], [0.79, 3.69, 5.17], [7.12, 4.49, 2.96], [1.09, 0.36, 7.46], [7.94, 10.42, 0.83], [6.08, 4.34, 0.44], [6.69, 3.99, 8.97], [7.09, 6.35, 4.82], [7.88, 1.84, 2.39], [2.4, 4.68, 7.81], [4.54, 5.27, 9.26], [5.44, 10.56, 4.6], [4.88, 2.47, 9.44], [1.36, 2.08, 1.35], [9.6, 1.81, 0.52], [9.23, 5.13, 5.94], [4.67, 3.85, 7.14], [8.51, 9.84, 6.71], [7.47, 6.31, 9.97], [4.96, 9.0, 7.87], [2.29, 6.75, 9.32], [4.69, 4.65, 2.63], [2.61, 2.31, 6.91], [7.13, 1.97, 10.55], [6.92, 0.82, 8.15], [3.61, 6.48, 1.43]], "Si": [[1.56, 9.58, 7.64], [4.76, 3.9, 10.19], [6.0, 1.27, 9.54], [1.51, 1.8, 8.0], [0.46, 10.24, 3.6], [3.27, 5.88, 8.42], [7.88, 10.27, 8.12], [1.92, 0.01, 10.41], [6.04, 5.13, 1.96], [8.4, 9.39, 10.41], [3.43, 10.39, 2.39], [8.16, 6.81, 1.05], [5.39, 9.04, 4.02], [1.95, 2.91, 0.08], [8.66, 4.8, 2.55], [7.64, 5.44, 6.03], [2.59, 8.07, 10.18], [8.09, 1.3, 0.88], [1.78, 4.73, 4.23], [5.29, 9.23, 9.47], [3.15, 3.81, 6.65], [0.05, 1.13, 1.37], [3.28, 4.89, 1.82], [10.59, 4.0, 9.03], [6.99, 2.53, 5.25], [0.11, 8.77, 1.09], [4.75, 7.66, 1.34], [10.26, 4.58, 4.81], [6.08, 4.48, 7.56], [7.72, 4.6, 10.16], [4.1, 8.28, 6.71], [7.95, 7.5, 4.12], [10.38, 7.3, 3.72], [9.87, 9.14, 6.08], [7.53, 7.13, 8.53], [9.07, 1.97, 3.56]]}}, "density": {"method": "The volume that VASP's r²SCAN+rVV10 gave after the learned potential's quench.", "known_error": "It was 4% from the measured density (root mean square) in 45 oxide glasses and dense films.", "g_per_cm3": 2.69}, "thermal_conductivity": {"method": "Calculated by the harmonic theory of Allen and Feldman, in r²SCAN+rVV10 without spin, by our plane-wave PAW DFT code. That relaxed the cell's atoms again at its volume, to 0.003 eV/Å, and found its force constants by perturbation theory, at 500 eV and Γ. They were interpolated to 4×4×4 wavevectors, with the long-ranged forces of the Born charges. A mode's diffusivity sums its couplings to the others by the heat flux, and we gave that sum's delta function a Gaussian's standard deviation of 1.6 meV, which is four spacings of the lower half of the modes. The modes have Bose–Einstein statistics, and the structure is frozen at every temperature. Anharmonicity, the long free paths of sound waves, any electrons' heat and a film's interfaces are left out.", "known_error": "It usually reads low, and it failed its check on films. For about 55 bulk oxide glasses at room temperature, it gave a median 0.8 of the measured value, and 0.65 to 1.1 for eight in ten. About a quarter of those were measured as diffusivities, which we multiplied by our own heat capacities. For 19 oxide and nitride films the median was 0.8 too, but that range was 0.5 to 1.6, and it predicted the changes between one laboratory's films no better than assuming none. In–Zn and In–Ga–Zn oxides read 0.45 to 0.75, and no oxide of Hf or Zr could be checked. Other temperatures are nearly unchecked, and the cold values can be much lower still, as Si₃N₄'s was at 100 K.", "at_300_k_w_per_m_k": 1.02, "along_x_y_and_z_at_300_k_w_per_m_k": [1.08, 0.996, 0.981], "by_temperature_w_per_m_k": {"100 K": 0.43, "150 K": 0.65, "200 K": 0.811, "250 K": 0.93, "300 K": 1.02, "400 K": 1.14, "500 K": 1.22, "600 K": 1.27}}, "dielectric_response": {"method": "Perturbation theory in r²SCAN+rVV10 by our DFT code, on a shifted 2×2×2 mesh, with the ions' part from the harmonic modes at Γ. One soft mode can dominate that part in a cell.", "known_error": "These weren't themselves checked against measurements. In 356 oxide cells both constants were a median 2% above those of a method in VASP, whose static constant erred by about 25% against measured oxides. That one was 1.6 to 1.8 times too high for five of nine films with much La or Zr, and only 0.4 to 0.6 of the four highest measured constants, those of Nb₂O₅, SrTa₂O₆, LaLuO₃ and a bismuth borate.", "electronic_dielectric_constant": 2.9, "static_dielectric_constant": 5.99, "mean_born_charges_e": {"B": 2.08, "N": -2.11, "O": -1.76, "Si": 3.23}}, "notes_on_the_results": {"caution": ["In this cell, as last relaxed in r²SCAN+rVV10 by our DFT code, boron has only two neighbours within 2 Å at 1 of 2 sites. The learned potential's fast quench often leaves such atoms, which a real glass needn't have. In r²SCAN+rVV10, cells with them typically have a harmonic mode at 1,800 to 2,100 cm⁻¹, which cells without them lack."]}, "run_times": ["r²SCAN+rVV10 relaxation, perturbation theory with a field and Allen–Feldman sums in our DFT code (102 atoms): 490 s on 16 vCPUs (AMD EPYC)."]}